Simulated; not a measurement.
{"formula": "Ba2OS", "space_group": "Cmc2_1", "property": "Bader charges", "method": {"name": "r²SCAN+rVV10, with Bader's analysis of the density", "program": "our DFT code", "known_error": "In our tests on over 100 crystals, our DFT code's and VASP's mean charges of an element differed by 0.01 e in the median, and by about 0.3 e at most, in perchlorates, where our DFT code's match a calculation with all the electrons."}, "notes": ["Sites are numbered by element in the order of the structure's list, and are given only where an element's atoms differ by 0.05 e or more.", "A Bader charge is not an oxidation state: in a salt it's usually smaller, and in an alloy it also counts how the atoms share the space.", "Our own script averages the atoms' charges, and gives any maximum of the density on a bond between two like atoms of a non-metal or metalloid to those atoms.", "The remaining notes are on the crystal's structure and ground state.", "The gap in r²SCAN+rVV10 is typically 20 to 30% too narrow, by our tests."], "caution": "The crystal's structure or ground state is in some doubt; see the notes after the results.", "values": {"mean_charges_e": {"Ba": 1.45, "O": -1.47, "S": -1.44}, "charges_of_unlike_sites_e": {"Ba1": 1.41, "Ba2": 1.49}, "mean_basin_volumes_Å3": {"Ba": 29.5, "O": 22.6, "S": 37.2}}, "structure": {"cell": {"a": 4.356, "b": 16.858, "c": 6.476}, "sites": [["Ba", "4a", 0, 0.064, 0], ["Ba", "4a", 0, 0.3286, 0.0591], ["O", "4a", 0, 0.0791, 0.6163], ["S", "4a", 0, 0.3151, 0.572]], "relaxed_in": "r²SCAN+rVV10", "starting_structure": "a calculated one from the Open Quantum Materials Database"}, "ground_state": {"method": "r²SCAN+rVV10", "program": "our DFT code", "energy_above_hull_meV_per_atom": 129, "magnetic_order": "none"}, "notes_on_the_results": {"notes": ["The remaining notes are on the crystal's structure and ground state.", "Another structure of this formula, one built by analogy with a form of Ba₂OTe, in space group P4/nmm, lies 32 meV per atom below the crystal."]}, "run_times": {"this_property": ["Our DFT code, r²SCAN+rVV10 single point with Bader charges (8 atoms, 162 k-points): 23 s on 4 vCPUs (AMD EPYC)."]}}